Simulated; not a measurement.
{"formula": "La3As2P", "space_group": "Immm", "property": "relaxed structure and formation energy", "method": {"name": "r²SCAN+rVV10", "program": "dft"}, "notes": ["A learned potential took the relaxation's first steps, and DFT finished it. No distortion of lower symmetry was looked for, except any that an order of spins or orbitals brings, so the crystal may be unstable against one.", "The hull is built from a list of measured and predicted phases of these elements, in the same method. Most of those were relaxed by a learned potential and then loosely by DFT, which in a few left the potential's cell as it was.", "A label such as La1 counts that element's sites, in the structure's order.", "The formation energy is relative to double hcp La, grey As and black P (measured enthalpies usually start from red P or else from white P, which lies higher).", "Our list of phases has no other structure of this formula, so none was compared."], "caution": "Some of these results are doubtful; see the notes after them.", "values": {"formation_energy_eV_per_atom": -1.826, "energy_above_hull_meV_per_atom": 3, "cohesive_energy_eV_per_atom": 5.55, "band_gap_eV": 0.0, "states_at_fermi_level_per_eV_per_atom": 0.02, "unenhanced_sommerfeld_coefficient_mJ_per_K2_per_mol_of_atoms": 0.05, "density_g_per_cm3": 5.73, "volume_Å3_per_atom": 28.85, "magnetic_order": "none", "dimensions_of_bonding": 3, "is_polar": false, "nearest_neighbours_Å": {"La–P": 3.04, "La–As": 3.07}, "neighbours": {"La1": "2 P at 3.07 Å and 4 As at 3.07 Å [LaP₂As₄ octahedron]", "La2": "2 P at 3.04 Å and 4 As (2 at 3.07 and 2 at 3.09 Å) [LaP₂As₄ octahedron]", "As": "6 La (4 at 3.07 and 2 at 3.09 Å)", "P": "6 La (4 at 3.04 and 2 at 3.07 Å)"}, "lowest_mixture_of_other_formulas": [{"formula": "LaAs", "space_group": "Fm-3m", "share_of_atoms": 0.667, "formation_energy_eV_per_atom": -1.834, "structure_is_from": "the Materials Project"}, {"formula": "LaP", "space_group": "Fm-3m", "share_of_atoms": 0.333, "formation_energy_eV_per_atom": -1.819, "structure_is_from": "the Materials Project"}], "energy_above_that_mixture_meV_per_atom": 3}, "structure": {"cell": {"a": 4.335, "b": 6.136, "c": 13.014}, "sites": [["La", "2a", 0, 0, 0], ["La", "4i", 0, 0, 0.3366], ["As", "4j", 0.5, 0, 0.1673], ["P", "2d", 0.5, 0, 0.5]], "relaxed_in": "r²SCAN+rVV10", "before_relaxation": {"source": "a calculated one from the Alexandria database", "space_group": "Immm", "cell": {"a": 4.346, "b": 6.144, "c": 13.034}, "sites": [["La", "2a", 0, 0, 0], ["La", "4i", 0, 0, 0.3372], ["As", "4j", 0.5, 0, 0.1674], ["P", "2d", 0.5, 0, 0.5]]}}, "notes_on_the_results": {"notes": ["The states at the Fermi level are averaged over about 0.1 eV. The mesh of k-points doesn't resolve so few, so they and the Sommerfeld coefficient are only rough.", "Through its 4 As and 2 P, each La shares edges with 12 La, and corners with 6 La (La–P/As–La 178 to 180°).", "The relaxed crystal is itself among the listed phases, one from Alexandria.", "No lower state came from starting with parallel spins.", "Any gap is under 0.05 eV, as the valence and conduction bands touch or nearly do. They are at most 0.02 eV apart.", "Its bands, in r²SCAN+rVV10, touch or overlap only slightly, and that functional can close a real gap."], "on_the_method": {"known_error": "On compounds with a large volume per atom in our tests, it missed measured formation enthalpies by 0.06 eV per atom and volumes by 1.7% on average. Its competing phases and elements may have used any of our builds. Put on one zero, their energies agreed within 0.13 meV per atom in nine of ten, but about one magnetic run in fifty ended in another state."}}, "run_times": {"relaxation_and_ground_state": ["The learned potential PET-MAD, first guess at the structure, which DFT may not use (6 atoms): 13 s on 4 vCPUs (AMD EPYC).", "r²SCAN+rVV10 single point, 5 runs (6 atoms): from 8 s (48 k-points, spin-polarised) to 17 s (540 k-points) on 4 vCPUs (AMD EPYC), summing to 56 s.", "r²SCAN+rVV10 relaxation (6 atoms, 240 k-points, 5 steps): 9 s on 16 vCPUs (AMD EPYC).", "r²SCAN+rVV10 single point with band energies, 2 runs (6 atoms, 243 k-points): 9 s (bands at 220 k-points) and 10 s (bands at 711 k-points) on 16 vCPUs (AMD EPYC).", "r²SCAN+rVV10 single point with band energies (6 atoms, 243 k-points, bands at 13 k-points): 12 s on 4 vCPUs (AMD EPYC).", "Together these used 13 vCPU-minutes."]}}